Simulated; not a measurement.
{"formula": "Sc5Ge4", "space_group": "C2/m", "property": "Bader charges", "method": {"name": "r²SCAN, with Bader's analysis of the density", "program": "our DFT code", "known_error": "In our tests on over 100 crystals, our DFT code's and VASP's mean charges of an element differed by 0.01 e in the median, and by about 0.3 e at most, in perchlorates, where our DFT code's match a calculation with all the electrons."}, "notes": ["Sites are numbered by element in the order of the structure's list, and are given only where an element's atoms differ by 0.05 e or more.", "A Bader charge is not an oxidation state: in a salt it's usually smaller, and in an alloy it also counts how the atoms share the space.", "Our own script averages the atoms' charges, and gives any maximum of the density on a bond between two like atoms of a non-metal or metalloid to those atoms.", "Electrons between the atoms, as in an electride, count as an atom's unless the density has a maximum there."], "caution": "The crystal's structure or ground state is in some doubt; see the notes after the results.", "values": {"mean_charges_e": {"Sc": 1.4, "Ge": -1.75}, "charges_of_unlike_sites_e": {"Sc1": 1.21, "Sc2": 1.48, "Sc3": 1.41, "Ge1": -1.58, "Ge2": -1.92}, "mean_basin_volumes_Å3": {"Sc": 12.8, "Ge": 28.3}}, "structure": {"cell": {"a": 10.14, "b": 4.078, "c": 9.277, "beta": 112.58}, "sites": [["Sc", "2a", 0, 0, 0], ["Sc", "4i", 0.0944, 0, 0.3899], ["Sc", "4i", 0.2449, 0, 0.8319], ["Ge", "4i", 0.3652, 0, 0.3903], ["Ge", "4i", 0.4537, 0, 0.1618]], "relaxed_in": "r²SCAN", "starting_structure": "a calculated one from the Alexandria database"}, "ground_state": {"method": "r²SCAN", "program": "our DFT code", "energy_above_hull_meV_per_atom": 89, "magnetic_order": "ferromagnetic"}, "notes_on_the_results": {"notes": ["The remaining notes are on the crystal's structure and ground state.", "The crystal lies 89 meV per atom above another structure of this formula, one from the Materials Project in space group Pnma.", "DFT often gives a metal weak moments that the real one lacks, so this one's may not be real."]}, "run_times": {"this_property": ["Our DFT code, r²SCAN single point with Bader charges (9 atoms, 576 k-points, spin-polarised): 42 s on 16 vCPUs (AMD EPYC)."]}}